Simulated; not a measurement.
{"formula": "Ti3Cu3N", "space_group": "Fd-3m", "property": "plasma frequency and Fermi velocity", "method": {"name": "r²SCAN", "program": "The DFT code and BoltzTraP2 26.3.1", "known_error": "In our tests on 28 metals, its plasma frequencies missed the measured ones by 13% in the median and were mostly too high, most of all in the magnets Fe and FeSn, at 1.7 and 2.6 times the measured."}, "notes": ["BoltzTraP2 interpolated the bands from 364 irreducible k-points. The sums over the Fermi surface are at 300 K, without spin–orbit coupling. The plasma frequency is Drude's, unscreened. All electrons are taken to have one mean free path λ, which isn't calculated. Correlations that make electrons heavier are left out.", "These are the figures of the magnetic order that is given, and can change much with that order."], "caution": "The crystal's structure or ground state is in some doubt; see the notes after the results.", "structure": {"origin_choice": 2, "cell": {"a": 11.152}, "sites": [["Ti", "48f", 0.4384, 0.125, 0.125], ["Cu", "16c", 0, 0, 0], ["Cu", "32e", 0.2086, 0.2086, 0.2086], ["N", "16d", 0.5, 0.5, 0.5]], "relaxed_in": "r²SCAN", "starting_structure": "a calculated one from the Alexandria database"}, "values": {"plasma_frequency_eV": 2.17, "rms_fermi_velocity_1e5_m_per_s": 1.66, "resistivity_times_mean_free_path_1e-16_ohm_m2": 20.5, "spin_polarisation_of_current_percent": -8}, "ground_state": {"method": "r²SCAN", "program": "dft", "energy_above_hull_meV_per_atom": 0, "magnetic_order": "ferromagnetic", "kind_of_order_is_decided_in_this_method": false}, "notes_on_the_results": {"notes": ["The mean plasma frequency is 1.47 eV for the majority spin and 1.60 eV for the minority spin, which add in squares. In these sums the two spins have 0.57 and 0.23 states per eV and atom, with root-mean-square velocities of 1.33 and 2.27 × 10⁵ m/s. With one relaxation time, the current's spin polarisation is 8%, in favour of the minority spin.", "The remaining notes are on the crystal's structure and ground state.", "The magnetic order is undecided, since the lowest states are too close to rank with confidence. DFT often gives a metal weak moments that the real one lacks, so this one's may not be real."]}, "run_times": {"this_property": ["r²SCAN single point with band energies, 14 runs (28 atoms, 7×7×7 k-mesh, spin-polarised): from 27 s (bands at 35 k-points) to 2.8 min (bands at 160 k-points) on 16 vCPUs, summing to 25 min.", "BoltzTraP2, band interpolation and Boltzmann transport, 5 runs (28 atoms): from 7 s (36 bands, 16 irreducible k-points) to 15 s (37 bands, 364 irreducible k-points) on 4 vCPUs (Intel Xeon), summing to 45 s.", "Together these used 6.7 vCPU-hours."]}}